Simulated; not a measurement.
{"molecule": "Mo(acac)3", "what": "How tris(acetylacetonato)molybdenum ionises, takes up an electron and breaks into ions, in the gas", "formula": "C15H21MoO6", "ligands": {"acac": "acetylacetonato"}, "about": "Each species is calculated as one molecule in vacuum, in its lowest form found. Molecules are chosen to fill series, and some have never been made.", "series": ["The ions of M(acac)3, in the gas", "The ions of MoX3, in the gas", "The ions of Mo(acac)ₙ, in the gas", "Ions by the loss of acac from M(acac)3, in the gas", "Ions by the loss of X from MoX3, in the gas", "Ions by the loss of acac from Mo(acac)ₙ, in the gas"], "method": {"program": "PySCF 2.15.1, with density fitting. Our own code converges most of its orbitals, by direct minimisation, moves the atoms, and does some of its sums in a faster order.", "structures": "Relaxed in ωB97X-D3(BJ) and def2-TZVP (def2-SVP on C and H past 12 atoms), with core potentials beyond Kr, and with diffuse s and p functions for an anion. Differences of its forces gave the harmonic vibrations. Hirshfeld's charges and spins rest on spherical, spin-restricted Hartree–Fock atoms in their ground configurations, with fractional fillings.", "search": "A neutral's shapes, conformers and spins were searched with the learned potential OrbMol-v2, and then with DFT. Each ion was relaxed in its likely spins, first in def2-SVP, from the neutral's structure, from forms that the potential proposed and, with up to 8 atoms, from stretched and bent ones. It's the lowest form that any start reached, even if its bonds changed. Other isomers weren't searched for, and may lie lower.", "energies": "Differences of single points on those structures, with all electrons and scalar relativity (X2C), in x2c-TZVPPall with diffuse s, p and d functions (on H, x2c-TZVPall with a diffuse s). Each electronic state is the lowest found in ωB97X-D3(BJ), and the other methods start from it. Open shells are unrestricted, and so is a singlet where that was found to lower it. The main method is ωB97M-V, whose VV10 term is added after convergence, and B2GP-PLYP is a double hybrid. Each species has the spin that is lowest in ωB97M-V, unless all three other functionals put another lower. PBE0, and r²SCAN more so, tend to spread a hole or an extra electron too widely, which makes such ions too stable. An anion counts only if it holds its electron, in ωB97M-V and at its own structure, since the energy of one that doesn't depends on the basis.", "shared_terms": "Every method's value includes the same spin–orbit shift, from two-component X2C with Boettger's screening, in a split-valence basis, with 30% exact and 70% non-collinear Slater exchange, whose spin part is scaled where a transition metal's spin would otherwise change. In tests that scaling itself lowered a state by up to 0.14 eV (2% of an ionisation energy), and which states had it isn't recorded. The shift can also miss much of a degenerate level's lowering, which matters most in small radicals of heavy metals. Adiabatic values and thresholds are for 0 K, with the same unscaled zero-point energies. Vertical ones have none. An affinity is positive where the anion lies below the neutral.", "neutrals_whose_search_was_refined_in_PBE0-D3(BJ)_in_dft": ["Mo(acac)3", "Mo(acac)2", "acac"]}, "checks_against_measurements": ["On 24 measured vertical ionisation energies of transition metals' compounds (d⁰ and d¹⁰ halides and oxides, metallocenes and two carbonyls), ωB97M-V is off by a mean of 0.22 eV (2.3%), which passes the limit of 5% that was set beforehand, as do its trends. It had no case like this one, so this counts as unchecked.", "On 23 measured adiabatic ionisation energies of transition metals' compounds (small oxides, carbonyls, Cp compounds and three monofluorides), ωB97M-V is off by a mean of 0.22 eV (2.9%), which passes the limit of 5% that was set beforehand, as do its trends. It had no case like this one, so this counts as unchecked.", "On 36 measured adiabatic electron affinities of transition metals' compounds (mostly oxides and carbonyls, with only two halides), ωB97M-V is off by a mean of 0.20 eV (9.8%), which passes the limit of 12% that was set beforehand, as do its trends. It had no case like this one, so this counts as unchecked.", "On 14 measured vertical detachment energies (two thirds of them of metal halides' closed-shell anions), ωB97M-V is off by a mean of 0.13 eV (2.7%), but that is too few to judge. It gave no value for 1 more. Its mean signed error is -2.0%, and its largest is 0.22 eV. Its differences between related molecules are 17% off, and 5 of the 5 that are clearly not zero have the right sign. The other methods' mean errors are PBE0-D3(BJ) 11.1% on 14, r²SCAN-D4 15.0% on 14, B2GP-PLYP-D3(BJ) 5.4% on 14, CCSD(T) 1.2% on 14.", "On 16 measured thresholds of dissociative ionisation (of halomethanes, three hydrides and three carbonyls), ωB97M-V is off by a mean of 0.25 eV (2.1%), which passes the limit of 3% that was set beforehand, as do its trends. It had no case like this one, so this counts as unchecked.", "Vertical affinities and the other thresholds have no check of their own."], "check_of_the_search": "120 of these molecules, of up to 25 atoms, were drawn at random and calculated again from other starts, with twice the search. Of 63 main-group ones, 59 kept their ionisation energies and adiabatic affinity within 0.05 eV (about 0.5% of an ionisation energy), and in 1 a value changed by over 0.2 eV or only one search found the ion. Of 57 with a transition metal, 54 kept their ionisation energies and adiabatic affinity within 0.05 eV (about 0.5% of an ionisation energy), and in none a value changed by over 0.2 eV or only one search found the ion.", "check_in_a_second_code": "Psi4 1.11 repeated ωB97M-V's single points for 56 small molecules drawn at random, from its own first guess and with no search for the electronic state. Of 99 adiabatic ionisation energies and affinities, 88 agree within 0.02 eV (about 0.2% of an ionisation energy, or 1% of an affinity), and 9 differ by over 0.1 eV. In 8 of those Psi4's total energies are the higher, as they would be if it stopped in a higher state. The median difference is 0.3 meV. ", "doubts": ["Some of these results are doubtful; see the notes after them."], "ionisation": {"vertical_ionisation_energy": {"eV": {"ωB97M-V": 6.43, "PBE0-D3(BJ)": 6.28, "r²SCAN-D4": 6.08, "B2GP-PLYP-D3(BJ)": 6.3}, "agreement": "They agree on its sign, and span 0.35 eV (5% of ωB97M-V's).", "of_which_eV": {"spin–orbit": -0.03}}, "adiabatic_ionisation_energy": {"eV": {"ωB97M-V": 5.77, "PBE0-D3(BJ)": 5.67, "r²SCAN-D4": 5.49, "B2GP-PLYP-D3(BJ)": 5.68}, "agreement": "They agree on its sign, and span 0.28 eV (5% of ωB97M-V's).", "of_which_eV": {"zero-point": -0.01, "spin–orbit": 0.0}}, "the_ion's_relaxation_from_the_neutral's_structure_in_ωB97M-V_eV": -0.68, "the_orbital_that_is_emptied_in_ωB97M-V": {"percent_on": {"Mo 4d": 72, "O 2p": 18, "C 2p": 7}, "rms_radius_Å": 1.6, "without_that_electron_it_is_a": "triplet"}}, "attachment": {"vertical_electron_affinity": {"eV": {"ωB97M-V": 0.18, "PBE0-D3(BJ)": 0.59, "r²SCAN-D4": 0.81, "B2GP-PLYP-D3(BJ)": 0.48}, "agreement": "They agree on its sign, and span 0.63 eV (350% of ωB97M-V's).", "of_which_eV": {"spin–orbit": 0.0}}, "adiabatic_electron_affinity": {"eV": {"ωB97M-V": 0.39, "PBE0-D3(BJ)": 0.59, "r²SCAN-D4": 0.8, "B2GP-PLYP-D3(BJ)": 0.32}, "agreement": "They agree on its sign, and span 0.48 eV (123% of ωB97M-V's).", "of_which_eV": {"zero-point": 0.11, "spin–orbit": 0.0}}, "anion's_vertical_detachment_energy": {"eV": {"ωB97M-V": 0.65, "PBE0-D3(BJ)": 0.84, "r²SCAN-D4": 0.98, "B2GP-PLYP-D3(BJ)": 0.56}, "agreement": "They agree on its sign, and span 0.42 eV (65% of ωB97M-V's).", "of_which_eV": {"spin–orbit": 0.0}}, "the_ion's_relaxation_from_the_neutral's_structure_in_ωB97M-V_eV": -0.1, "the_extra_electron's_orbital_in_the_relaxed_anion_in_ωB97M-V": {"percent_on": {"C 2p": 59, "Mo 4d": 17, "O 2p": 13, "H 1s": 8}, "rms_radius_Å": 2.3, "without_that_electron_it_is_a": "quartet"}}, "breaking": {"a_threshold_is": "The least energy that an electron has to bring, for two parts at rest in their lowest forms. An ion can appear later than that, since no barrier or rate of breaking is calculated, and attachment happens only at the molecule's resonances, which aren't calculated either. A negative threshold means that the step gives out energy. To break a bond into neutrals or an ion pair, an electron usually has to excite the molecule first, which can take several eV more than the energy given. Only the breaks that are listed were calculated, and another, such as one within a ligand or the loss of H2 or HX, may need less.", "breaks": [{"parts": [{"species": "Mo(acac)2", "name": "bis(acetylacetonato)molybdenum", "spins": {"Mo(acac)2": "quintet", "Mo(acac)2⁺": "quartet", "Mo(acac)2⁻": "quartet"}, "in_ωB97M-V_eV": {"adiabatic ionisation energy": 5.93, "adiabatic electron affinity, to Mo(acac)2⁻ (rearranged)": 0.54}, "notes": ["Mo(acac)2⁻ has 1 new Mo–C contact at a bonding distance (2.08 Å).", "In the search's def2-SVP, the lowest form with the neutral's bonds is a quartet 0.2 eV higher, which may not be a minimum."]}, {"species": "acac", "name": "the neutral radical of the acetylacetonato ligand", "spins": {"acac": "doublet", "acac⁺": "singlet", "acac⁻": "singlet"}, "in_ωB97M-V_eV": {"adiabatic ionisation energy, to acac⁺ (rearranged)": 8.28, "adiabatic electron affinity": 2.71}, "notes": ["acac⁺ has 1 new O–C contact at a bonding distance (1.54 Å).", "In the search's def2-SVP, the lowest form with the neutral's bonds is a triplet 1.3 eV higher, which may not be a minimum."]}], "thresholds": [{"bond dissociation energy at 0 K": "Mo(acac)3 → Mo(acac)2 + acac", "eV": {"ωB97M-V": 4.08, "PBE0-D3(BJ)": 3.96, "r²SCAN-D4": 4.12, "B2GP-PLYP-D3(BJ)": 4.24}, "agreement": "They agree on its sign, and span 0.28 eV (7% of ωB97M-V's).", "of_which_eV": {"zero-point": -0.15, "spin–orbit": 0.0}}, {"dissociative ionisation": "e⁻ + Mo(acac)3 → Mo(acac)2⁺ + acac + 2 e⁻", "eV": {"ωB97M-V": 10.02, "PBE0-D3(BJ)": 9.83, "r²SCAN-D4": 9.91, "B2GP-PLYP-D3(BJ)": 10.12}, "agreement": "They agree on its sign, and span 0.29 eV (3% of ωB97M-V's).", "of_which_eV": {"zero-point": -0.14, "spin–orbit": 0.0}, "dissociation_energy_of_Mo(acac)3⁺_into_these_in_ωB97M-V_eV": 4.25}, {"dissociative ionisation": "e⁻ + Mo(acac)3 → Mo(acac)2 + acac⁺ (rearranged) + 2 e⁻", "eV": {"ωB97M-V": 12.37, "PBE0-D3(BJ)": 12.33, "r²SCAN-D4": 12.54, "B2GP-PLYP-D3(BJ)": 12.56}, "agreement": "They agree on its sign, and span 0.23 eV (2% of ωB97M-V's).", "of_which_eV": {"zero-point": -0.12, "spin–orbit": 0.0}, "dissociation_energy_of_Mo(acac)3⁺_into_these_in_ωB97M-V_eV": 6.6}, {"dissociative attachment": "e⁻ + Mo(acac)3 → Mo(acac)2⁻ (rearranged) + acac", "eV": {"ωB97M-V": 3.55, "PBE0-D3(BJ)": 3.4, "r²SCAN-D4": 3.4, "B2GP-PLYP-D3(BJ)": 3.64}, "agreement": "They agree on its sign, and span 0.24 eV (7% of ωB97M-V's).", "of_which_eV": {"zero-point": -0.22, "spin–orbit": 0.0}, "dissociation_energy_of_Mo(acac)3⁻_into_these_in_ωB97M-V_eV": 3.94}, {"dissociative attachment": "e⁻ + Mo(acac)3 → Mo(acac)2 + acac⁻", "eV": {"ωB97M-V": 1.37, "PBE0-D3(BJ)": 1.28, "r²SCAN-D4": 1.41, "B2GP-PLYP-D3(BJ)": 1.43}, "agreement": "They agree on its sign, and span 0.15 eV (11% of ωB97M-V's).", "of_which_eV": {"zero-point": -0.14, "spin–orbit": 0.0}, "dissociation_energy_of_Mo(acac)3⁻_into_these_in_ωB97M-V_eV": 1.76}, {"ion pair": "e⁻ + Mo(acac)3 → Mo(acac)2⁺ + acac⁻ + e⁻", "eV": {"ωB97M-V": 7.3, "PBE0-D3(BJ)": 7.14, "r²SCAN-D4": 7.2, "B2GP-PLYP-D3(BJ)": 7.31}, "agreement": "They agree on its sign, and span 0.17 eV (2% of ωB97M-V's).", "of_which_eV": {"zero-point": -0.13, "spin–orbit": 0.0}}]}], "notes": ["In ωB97M-V the lowest dissociative ionisation here is e⁻ + Mo(acac)3 → Mo(acac)2⁺ + acac + 2 e⁻, at 10.02 eV. It's the lowest in the other methods too.", "In ωB97M-V the lowest dissociative attachment here is e⁻ + Mo(acac)3 → Mo(acac)2 + acac⁻, at 1.37 eV. It's the lowest in the other methods too."]}, "structures": [{"species": "Mo(acac)3", "spin": "quartet", "⟨S²⟩_in_ωB97M-V": 3.76, "spins_relaxed": ["doublet", "quartet"], "in_ωB97X-D3(BJ)": {"parts": [{"part": "Mo", "count": 1, "Hirshfeld_charge_e": 0.63, "Hirshfeld_spin": 2.46}, {"part": "acac", "count": 3, "distances_Å": {"Mo–O": [2.097, 2.098]}, "Hirshfeld_charge_e": -0.21, "Hirshfeld_spin": 0.18}], "angles_degrees": {"O–Mo–O": [86, 89, 92, 93, 178]}, "zero_point_energy_eV": 9.309, "atoms_Å": "Mo 0.000 0.000 0.000; C 1.159 3.895 -1.700; C 1.115 2.394 -1.543; O 0.383 1.977 -0.588; C 1.854 1.583 -2.424; C 1.898 0.176 -2.392; C 2.743 -0.565 -3.400; O 1.273 -0.567 -1.568; H 1.805 4.215 -2.528; H 0.136 4.265 -1.867; H 1.518 4.341 -0.760; H 2.441 2.084 -3.193; H 3.261 0.109 -4.095; H 2.099 -1.255 -3.967; H 3.483 -1.177 -2.861; C 2.893 0.457 3.290; C 1.555 0.473 2.592; O 1.588 0.139 1.363; C 0.402 0.840 3.310; C -0.903 0.894 2.783; C -2.048 1.312 3.672; O -1.229 0.613 1.585; H 3.318 -0.556 3.220; H 3.579 1.136 2.761; H 2.823 0.754 4.345; H 0.529 1.106 4.360; H -2.535 2.196 3.232; H -1.727 1.542 4.697; H -2.796 0.505 3.694; C -1.274 -4.168 0.642; C -1.286 -2.775 0.060; O -0.390 -1.995 0.519; C -2.247 -2.438 -0.912; C -2.368 -1.181 -1.535; C -3.455 -0.960 -2.558; O -1.624 -0.171 -1.316; H -0.291 -4.624 0.449; H -2.064 -4.806 0.227; H -1.393 -4.098 1.735; H -2.956 -3.212 -1.205; H -2.993 -0.654 -3.510; H -4.072 -1.853 -2.720; H -4.093 -0.128 -2.224"}}, {"species": "Mo(acac)3⁺", "spin": "triplet", "⟨S²⟩_in_ωB97M-V": 2.01, "spins_relaxed": ["singlet", "triplet", "quintet"], "electronic_energies_of_other_low_spins_over_this_one_eV": {"singlet": {"ωB97M-V": 0.32, "PBE0-D3(BJ)": 0.31, "r²SCAN-D4": 0.27, "B2GP-PLYP-D3(BJ)": 0.36, "note": "This is a mixture of spins (⟨S²⟩ is 0.96 in ωB97M-V), so the pure singlet's gap may differ much. It's probably about twice as large."}}, "starts_relaxed": {"by the learned potential": 60, "by DFT": 5}, "in_ωB97X-D3(BJ)": {"parts": [{"part": "Mo", "count": 1, "Hirshfeld_charge_e": 0.82, "Hirshfeld_spin": 1.6}, {"part": "acac", "count": 2, "distances_Å": {"Mo–O": [1.966, 2.043]}, "Hirshfeld_charge_e": 0.06, "Hirshfeld_spin": 0.13}, {"part": "acac", "count": 1, "distances_Å": {"Mo–O": [1.998, 1.998]}, "Hirshfeld_charge_e": 0.05, "Hirshfeld_spin": 0.16}], "angles_degrees": {"O–Mo–O": [85, 87, 88, 89, 92, 94, 169, 178]}, "zero_point_energy_eV": 9.3, "atoms_Å": "Mo 0.000 0.000 0.000; C 1.118 3.886 -1.387; C 1.143 2.389 -1.374; O 0.189 1.837 -0.676; C 2.087 1.661 -2.082; C 2.073 0.249 -2.177; C 3.023 -0.467 -3.090; O 1.257 -0.488 -1.535; H 1.949 4.308 -1.964; H 0.162 4.222 -1.817; H 1.158 4.258 -0.351; H 2.824 2.208 -2.668; H 3.693 0.221 -3.620; H 2.441 -1.052 -3.819; H 3.615 -1.182 -2.498; C 2.892 0.484 3.172; C 1.537 0.493 2.532; O 1.523 0.175 1.282; C 0.391 0.830 3.263; C -0.907 0.846 2.735; C -2.084 1.233 3.577; O -1.188 0.536 1.514; H 3.315 -0.529 3.092; H 3.558 1.160 2.614; H 2.858 0.786 4.226; H 0.516 1.097 4.311; H -2.571 2.111 3.125; H -1.800 1.463 4.611; H -2.819 0.413 3.567; C -1.179 -4.012 0.888; C -1.284 -2.686 0.200; O -0.231 -1.925 0.326; C -2.399 -2.325 -0.539; C -2.485 -1.126 -1.287; C -3.650 -0.871 -2.197; O -1.590 -0.220 -1.263; H -0.324 -4.564 0.469; H -2.093 -4.609 0.776; H -0.970 -3.850 1.957; H -3.216 -3.040 -0.621; H -3.275 -0.740 -3.224; H -4.384 -1.685 -2.174; H -4.132 0.074 -1.903"}}, {"species": "Mo(acac)3⁻", "spin": "triplet", "⟨S²⟩_in_ωB97M-V": 2.7, "spins_relaxed": ["singlet", "triplet", "quintet"], "electronic_energies_of_other_low_spins_over_this_one_eV": {"quintet": {"ωB97M-V": 0.41, "PBE0-D3(BJ)": 0.53, "r²SCAN-D4": 0.58, "B2GP-PLYP-D3(BJ)": 0.39}}, "starts_relaxed": {"by the learned potential": 84, "by DFT": 6}, "in_ωB97X-D3(BJ)": {"parts": [{"part": "Mo", "count": 1, "Hirshfeld_charge_e": 0.64, "Hirshfeld_spin": 2.27}, {"part": "acac", "count": 1, "distances_Å": {"Mo–O": [2.004, 2.005]}, "Hirshfeld_charge_e": -0.85, "Hirshfeld_spin": -0.57}, {"part": "acac", "count": 2, "distances_Å": {"Mo–O": [2.133, 2.167]}, "Hirshfeld_charge_e": -0.4, "Hirshfeld_spin": 0.15}], "angles_degrees": {"O–Mo–O": [86, 88, 90, 91, 92, 93, 176, 178]}, "zero_point_energy_eV": 9.2, "atoms_Å": "Mo 0.000 0.000 0.000; C 0.844 4.115 -1.041; C 0.822 2.614 -1.183; O 0.250 1.982 -0.169; C 1.379 1.971 -2.301; C 1.420 0.591 -2.558; C 2.059 0.036 -3.806; O 0.905 -0.331 -1.758; H 1.335 4.601 -1.899; H -0.184 4.516 -0.957; H 1.377 4.413 -0.119; H 1.833 2.619 -3.058; H 2.465 0.834 -4.448; H 1.326 -0.547 -4.396; H 2.882 -0.657 -3.550; C 3.450 0.021 2.783; C 2.003 0.086 2.330; O 1.823 -0.123 1.099; C 1.004 0.366 3.290; C -0.385 0.440 3.039; C -1.317 0.736 4.201; O -0.955 0.275 1.925; H 3.862 -0.966 2.519; H 4.027 0.777 2.230; H 3.566 0.189 3.864; H 1.333 0.530 4.318; H -1.869 1.664 3.982; H -0.787 0.844 5.158; H -2.057 -0.076 4.280; C -1.166 -4.308 -0.060; C -1.263 -2.810 -0.291; O -0.338 -2.128 0.231; C -2.350 -2.312 -1.043; C -2.599 -0.952 -1.336; C -3.836 -0.594 -2.138; O -1.886 0.032 -0.994; H -0.220 -4.670 -0.492; H -2.005 -4.863 -0.503; H -1.129 -4.500 1.023; H -3.069 -3.041 -1.423; H -3.522 -0.077 -3.058; H -4.443 -1.472 -2.401; H -4.447 0.114 -1.556"}}], "notes_on_the_results": {"doubts": ["In ωB97M-V, Mo(acac)3⁻ is a mixture of spins (⟨S²⟩ is 2.70, against 2.00 for a pure triplet), and no energy is corrected for that.", "The methods disagree on the spin of Mo(acac)2⁻: the doublet is lower in PBE0-D3(BJ) and r²SCAN-D4, by up to 0.15 eV. The relaxed Mo(acac)2⁻ is taken as the quartet in every method.", "In ωB97M-V, Mo(acac)3⁻ at the neutral's structure is a mixture of spins (⟨S²⟩ is 2.22, against 2.00 for a pure triplet), and no energy is corrected for that.", "In PBE0-D3(BJ), r²SCAN-D4 and B2GP-PLYP-D3(BJ) the vertical affinity is above the adiabatic one, by up to 0.27 eV in electronic energy, which a method's own lowest structures and states couldn't give. These are single points on ωB97X-D3(BJ)'s, so at least one of the two values is poor there."]}, "run_times": ["ωB97X-D3(BJ) relaxations of a neutral species, with its vibrations, and its single points in four functionals and with spin–orbit coupling, and its ions at that structure, its Hartree–Fock orbitals and its dipole in small fields, in PySCF (43 atoms): 23,080 s on 32 vCPUs (AMD EPYC).", "search over the ions' shapes, conformers and spins, with the learned potential OrbMol-v2, 3 runs (14 to 43 atoms): 151 to 1,095 s each on 4 vCPUs (AMD EPYC).", "ωB97X-D3(BJ) relaxations of a cation, with its vibrations, and its single points in four functionals and with spin–orbit coupling, in PySCF (43 atoms): 14,340 s on 32 vCPUs (AMD EPYC).", "ωB97X-D3(BJ) relaxations of an anion, with its vibrations, and its single points in four functionals and with spin–orbit coupling, in PySCF (43 atoms): 15,313 s on 32 vCPUs (AMD EPYC).", "ωB97X-D3(BJ) relaxations of a neutral species, with its vibrations, and its single points in four functionals and with spin–orbit coupling, and its ions at that structure, its Hartree–Fock orbitals and its dipole in small fields, in PySCF (29 atoms): 9,763 s on 16 vCPUs (AMD EPYC).", "ωB97X-D3(BJ) relaxations of a cation, with its vibrations, and its single points in four functionals and with spin–orbit coupling, in PySCF (29 atoms): 6,808 s on 16 vCPUs (AMD EPYC).", "ωB97X-D3(BJ) relaxations of an anion, with its vibrations, and its single points in four functionals and with spin–orbit coupling, in PySCF (29 atoms): 9,412 s on 16 vCPUs (AMD EPYC).", "ωB97X-D3(BJ) relaxations of a neutral species, with its vibrations, and its single points in four functionals and with spin–orbit coupling, and its ions at that structure, its Hartree–Fock orbitals and its dipole in small fields, in PySCF (14 atoms): 653 s on 8 vCPUs (AMD EPYC).", "ωB97X-D3(BJ) relaxations of a cation, with its vibrations, and its single points in four functionals and with spin–orbit coupling, in PySCF (14 atoms): 431 s on 8 vCPUs (AMD EPYC).", "ωB97X-D3(BJ) relaxations of an anion, with its vibrations, and its single points in four functionals and with spin–orbit coupling, in PySCF (14 atoms): 517 s on 8 vCPUs (Intel Xeon)."]}